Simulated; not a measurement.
{"material": "amorphous Hf₉₀Mg₁₀ oxynitride with 15% N", "family": "amorphous high-κ oxides", "design": {"base": "Hf", "second": "Mg", "second_percent": 10, "third": null, "third_percent": 0, "fourth": null, "fourth_percent": 0, "nitrogen": 15}, "nominal_atomic_percent": {"Hf": 32.52, "Mg": 3.61, "N": 9.58, "O": 54.29}, "method": "The learned potential PET-MAD-S 1.6 cooled 6 melts of about 103 atoms (starting temperature 4200 to 4500 K) at 92 to 99 K/ps, with its pressure corrected to DFT's, to 45% of their starting temperature, and then to 300 K in a few ps. r²SCAN+rVV10 then relaxed each glass's atoms and volume at 0 K. Springs kept the hot anions from pairing. So fast a quench leaves more disorder than a real glass has, and the composition may really crystallise or unmix. VASP then calculated the cells in r²SCAN+rVV10 at one k-point, without spin. A cell counts as relaxed if no force is over 0.15 eV/Å. A learned potential proposes how the ions follow a strain or a field, and directions in which it slides are pinned. That can leave one cell's modulus a fifth too high. The moduli are Voigt's averages, an upper bound. Neighbours are counted within 1.32 times the cation's usual distance to its three nearest anions, and their means are over the cations. The mean bond length averages each kind of bond's median. The formation energy is from the elements' crystals and molecules, whose runs had their own cutoff and k-meshes, with no correction. The electrons' responses are plain r²SCAN's. The spectrum is of independent electrons on a finer mesh, with the empty bands raised by HSE06's shift. Tauc's line is fitted where α is 30,000 to 200,000 per cm, and no gap is given where it ends well below the cells' lowest transitions. The index is at 633 nm, from ε∞ in a finite field, with that spectrum's dispersion.", "check_against_measurements": {"summary": "Against measurements on dense films and bulk glasses of oxides and oxynitrides, this method's mean error, and its root-mean-square error in a change, were: density 1% low and 5% (45 cases); Young's modulus 18% low and 21% (29 cases); index 1% high and 3% (34 cases); dielectric constant κ 3% low and 37% (76 cases); Tauc gap 13% low and 23% (31 cases, and 1 with no value). Over amorphous materials of all sorts, they were 1% high and 2% for 50 bond lengths, and 1% high and 13% for 53 coordination numbers. No formation energy or thermal conductivity was compared.", "properties": {"density": {"bar": "met", "least_change_taken_as_resolved": "12%"}, "Young's modulus": {"bar": "missed, with an error in a change of 21% (23% among films), against a bar of 11% and 64% for predicting no change", "least_change_taken_as_resolved": "26%"}, "refractive index": {"bar": "missed, with an error in a change of 4.1% among films, against a bar of 3.5% and 19% for predicting no change", "least_change_taken_as_resolved": "7%"}, "dielectric constant κ": {"bar": "missed, with an error in a change of 37% (45% among films), against a bar of 15% and 90% for predicting no change", "least_change_taken_as_resolved": "57%"}, "Tauc gap": {"bar": "missed, with an error in a change of 23%, against a bar of 9% and 39% for predicting no change", "least_change_taken_as_resolved": "26%"}, "mean bond length": {"bar": "missed, with an error in a change of 2.7% among films, against a bar of 2% and 22% for predicting no change", "least_change_taken_as_resolved": "4%"}, "mean coordination number": {"bar": "missed, with an error in a change of 13% (15% among films), against a bar of 10% and 69% for predicting no change", "least_change_taken_as_resolved": "17%"}}}, "density_g_per_cm3": {"mean": 9.203, "standard_error": 0.092, "cells": 6}, "youngs_modulus_gpa": {"mean": 147.967, "standard_error": 6.234, "cells": 6}, "refractive_index": {"mean": 2.174, "standard_error": 0.019, "cells": 4}, "static_dielectric_constant": {"mean": 20.563, "standard_error": 1.416, "cells": 4}, "tauc_gap_ev": {"mean": 4.172, "standard_error": 0.08, "cells": 4}, "mean_coordination": {"mean": 6.049, "standard_error": 0.054, "cells": 6}, "mean_bond_length_angstrom": {"mean": 2.107, "standard_error": 0.004, "cells": 6}, "formation_energy_ev_per_atom": {"mean": -3.341, "standard_error": 0.004, "cells": 6}, "reuss_lower_bound_on_youngs_modulus_gpa": 135.798, "neighbours": {"Hf": {"N": {"number": 1.079, "median_distance_angstrom": 2.121}, "O": {"number": 5.069, "median_distance_angstrom": 2.109}}, "Mg": {"N": {"number": 0.455, "median_distance_angstrom": 2.096}, "O": {"number": 4.682, "median_distance_angstrom": 2.057}}, "N": {"Hf": {"number": 3.633, "median_distance_angstrom": 2.121}, "Mg": {"number": 0.167, "median_distance_angstrom": 2.096}}, "O": {"Hf": {"number": 3.048, "median_distance_angstrom": 2.109}, "Mg": {"number": 0.307, "median_distance_angstrom": 2.057}}}, "spectrum": {"note": "Near and below the gap it includes the defect states that so fast a quench leaves.", "photon_energy_ev": [3.2, 3.7, 4.2, 4.7, 5.2, 5.7, 6.2, 6.7, 7.2], "epsilon_2": [0.0, 0.013, 0.047, 0.346, 1.085, 2.204, 3.11, 3.948, 4.707]}, "notes_on_the_results": {"remarks": ["HSE06's highest filled and lowest empty levels at Γ, which may be a defect's, lie 3.72, 4.24, 3.63, 4.40 eV apart in the cells. It puts the six levels on each side of the gap 0.89 eV further apart, on average, than r²SCAN does.", "Tauc's line is fitted to the cells' mean r²SCAN spectrum of independent electrons, raised by that much, where α is 30,000 to 200,000 cm⁻¹. α first reaches 10,000 cm⁻¹ at 4.40 eV and 100,000 cm⁻¹ at 5.20 eV.", "The cells' own indices are 2.167, 2.218, 2.182, 2.128, and those cells' mean density is 9.180 g/cm³."]}, "run_times": ["melt and quench on the learned potential PET-MAD-S 1.6 (with VASP's single points, to correct its pressure), 6 runs (102 to 105 atoms): 7,859 to 8,468 s each on 4 vCPUs (AMD EPYC).", "r²SCAN+rVV10 relaxation in VASP, 6 runs (102 to 105 atoms): 538 to 943 s each on 16 vCPUs (AMD EPYC).", "r²SCAN response to a field in VASP, 4 runs (102 to 105 atoms): 1,173 to 2,238 s each on 16 vCPUs (AMD EPYC, Intel Xeon).", "r²SCAN+rVV10 force constants in VASP, 4 runs (102 to 105 atoms): 662 to 1,241 s each on 16 vCPUs (AMD EPYC).", "r²SCAN+rVV10 elastic constants in VASP, 6 runs (102 to 105 atoms): 847 to 1,670 s each on 16 vCPUs (AMD EPYC, Intel Xeon).", "HSE06 levels in VASP, 4 runs (102 to 105 atoms): 222 to 404 s each on 16 vCPUs (AMD EPYC, Intel Xeon).", "r²SCAN optical spectrum in VASP, 4 runs (102 to 105 atoms): 431 to 937 s each on 16 vCPUs (AMD EPYC, Intel Xeon)."]}